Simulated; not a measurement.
{"formula": "LaIrPtGa2", "space_group": "P4/nmm", "property": "electric field gradients and quadrupole couplings", "method": {"name": "r²SCAN", "program": "dft", "known_error": "These runs use's own PAW data, which differ from the ground state's."}, "notes": ["The gradients are for atoms at rest. Vzz is the tensor's principal value of largest size. A coupling is the size of eQVzz/h, for the isotope's tabulated quadrupole moment Q (Stone, IAEA, INDC(NDS)-0833, 2021). A site's number counts its element's sites in the structure's order.", "Spin–orbit coupling is left out, which can move the gradients at and beside Ir and Pt. In our tests it moved some heavy elements' by next to nothing, and Bi's in Bi₂Se₃ by over half.", "We haven't compared a gradient at Pt with measurement, so the known error doesn't cover it."], "caution": "Some of these results are doubtful; see the notes after them.", "structure": {"origin_choice": 2, "cell": {"a": 4.343, "c": 10.17}, "sites": [["La", "2c", 0.25, 0.25, 0.2392], ["Ir", "2a", 0.75, 0.25, 0], ["Pt", "2c", 0.25, 0.25, 0.6308], ["Ga", "2b", 0.75, 0.25, 0.5], ["Ga", "2c", 0.25, 0.25, 0.8782]], "relaxed_in": "r²SCAN", "starting_structure": "a calculated one from the Open Quantum Materials Database"}, "values": {"sites": {"La": {"Vzz_1e21_V_per_m2": 0.85, "asymmetry": 0.0, "isotope": "139La", "quadrupole_coupling_size_MHz": 4.25, "highest_NQR_line_MHz": 0.912}, "Ir": {"Vzz_1e21_V_per_m2": 23.5, "asymmetry": 0.0, "Vzz_axis": "along c", "isotope": "191Ir", "quadrupole_coupling_size_MHz": 463, "highest_NQR_line_MHz": 232}, "Pt": {"Vzz_1e21_V_per_m2": -7.75, "asymmetry": 0.0}, "Ga1": {"Vzz_1e21_V_per_m2": -1.14, "asymmetry": 0.0, "isotope": "69Ga", "quadrupole_coupling_size_MHz": 4.71, "highest_NQR_line_MHz": 2.36}, "Ga2": {"Vzz_1e21_V_per_m2": -2.35, "asymmetry": 0.0, "isotope": "69Ga", "quadrupole_coupling_size_MHz": 9.72, "highest_NQR_line_MHz": 4.86}}}, "ground_state": {"method": "r²SCAN", "program": "dft", "energy_above_hull_meV_per_atom": 0, "magnetic_order": "none"}, "notes_on_the_results": {"notes": ["By Löwdin's projections in the DFT code, Ir's d orbitals hold 8.09 electrons, and dxy + dx²−y² − (dxz + dyz)/2 − dz² is −0.19, with z along the axis of Vzz. These counts move charge from anions to cations, so they compare only between sites with like neighbours, and to about 0.03 electron. A positive imbalance makes Vzz more positive, but uneven p orbitals, which aren't counted, often outweigh it.", "The gradient at Pt is what is left of large parts that cancel.", "The gradient at Ir is less sure than the known error says.", "At La, Pt, Ga1 and Ga2, a coarser mesh of k-points may change the gradient by up to a quarter, or by 0.04 × 10²¹ V/m² where it is small."]}, "run_times": {"this_property": ["r²SCAN single point with electric field gradients (10 atoms, 2,048 k-points): 84 s on 4 vCPUs (Intel Xeon).", "r²SCAN single point with electric field gradients on a coarser k-mesh as a check (10 atoms, 968 k-points): 64 s on 4 vCPUs (Intel Xeon).", "r²SCAN single point (10 atoms, 486 k-points): 33 s on 4 vCPUs (AMD EPYC).", "Together these used 12 vCPU-minutes."]}}